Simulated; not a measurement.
{"formula": "MnB", "space_group": "Cmcm", "property": "lattice thermal conductivity", "of": {"temperature_K": 600}, "method": {"name": "the phonons' Boltzmann equation with three-phonon, four-phonon and isotope scattering but none by electrons or spins, and wave-like tunnelling between branches, on forces from r²SCAN", "program": "The DFT code, phono3py 4.13 and FourPhonon 1.3, with our own scripts for the force constants", "known_error": "In our test on six metals, against the lattice's part in published calculations that have the electrons' scattering, three came within 15% and three were about 2 to 4 times too high, and four carbides and nitrides that we checked for their high values were 4 to 9 times too high."}, "notes": ["The conductivity is a mean over directions, for the perfect lattice as it is at 0 K, whether or not that survives to this temperature.", "The force constants were fitted to the forces in 126 randomly displaced supercells, without the long-range forces of Born charges, which need a gap.", "The forces are those of the ferromagnetic state that was calculated, at 0 K. Heat that the spins carry is left out, and so is their scattering of phonons. That scattering would lower the lattice's part, above all where the spins are disordered.", "In r²SCAN the crystal has no gap, or one of under 0.1 eV. Heat that electrons carry, which is most of a good metal's, is left out, and so is their scattering of phonons. In our test, InAs, InSb and black phosphorus, whose calculated gaps are under 0.1 eV, came within 13% of their measured conductivities. Cu, TiC and θ-TaN came within 15% of the lattice's part in published calculations that have that scattering, but W was 4 times as high. Al was about 2 to 3.5 times as high as published even without it. TiN, HfN, TaC and NbC, which were checked for their high values, were 4 to 9 times as high as published lattice parts.", "The strongest bonds set the cubic forces' share, which says little of a loosely held atom.", "The carriers' medians are weighted by the heat that each mode carries, and that of the free path needn't be the product of the other two. These medians follow whichever modes still carry the heat, so more scattering can raise them.", "Branches are counted from the lowest at each wavevector.", "The phonons' mesh has 4,046 wavevectors, and a listed mode's share of the heat is that of all its equivalent wavevectors together. The modes nearest Γ also stand for the longer waves that the mesh misses, so their shares, and those of the lowest frequencies, depend on the mesh.", "The grains' walls are taken to scatter every phonon.", "The heat capacity and the diffusivity too are the vibrations' alone.", "The supercells' electrons are smeared by 0.2 eV, which weakens any anomaly that comes from the Fermi surface.", "Wavevectors q are in the reciprocal axes of the conventional cell.", "The remaining notes are on the crystal's structure and ground state.", "r²SCAN can give a metal moments that are too large, or that the real one lacks, and can choose the wrong order."], "caution": "Some of these results are doubtful; see the notes after them.", "values": {"conductivity_W_per_m_K": 32, "conductivity_by_axis_W_per_m_K": {"a": 30, "b": 30, "c": 38}, "isotopically_pure_conductivity_W_per_m_K": 33, "conductivity_in_100_nm_grains_W_per_m_K": 21, "lattice_thermal_diffusivity_mm2_per_s": 7.2, "isochoric_heat_capacity_MJ_per_m3_K": 4.49, "heat_carriers": {"median_free_path_nm": 55, "median_speed_km_per_s": 4.7, "median_lifetime_ps": 11, "percent_of_heat_capacity_that_carries_half_the_heat": 2.0}, "frequency_below_which_heat_is_carried_cm-1": {"50%": 163, "90%": 244}, "percent_of_heat_by_frequency_cm-1": {"0 to 100": 17, "100 to 150": 24, "150 to 200": 31, "200 to 250": 19, "250 to 300": 6, "over 300": 3}, "percent_of_heat_by_branch": {"1": 33, "2": 28, "3": 31, "4": 4, "5": 2, "6": 1, "7 to 12": 2}, "modes_that_carry_the_most_heat": [{"branch": 3, "at": "q = (0, 0, 1/17)", "equivalent_wavevectors": 2, "frequency_cm-1": 58, "speed_km_per_s": 8.6, "lifetime_ps": 69, "percent_of_heat": 1.9}, {"branch": 3, "at": "q = (1/17, 0, 0)", "equivalent_wavevectors": 2, "frequency_cm-1": 51, "speed_km_per_s": 7.7, "lifetime_ps": 60, "percent_of_heat": 1.3}, {"branch": 3, "at": "q = (0, 1/7, 0)", "equivalent_wavevectors": 2, "frequency_cm-1": 53, "speed_km_per_s": 8.4, "lifetime_ps": 48, "percent_of_heat": 1.2}, {"branch": 3, "at": "q = (0, 1/7, 1/17)", "equivalent_wavevectors": 4, "frequency_cm-1": 79, "speed_km_per_s": 8.5, "lifetime_ps": 25, "percent_of_heat": 1.1}, {"branch": 3, "at": "q = (1/17, 1/7, 2/17)", "equivalent_wavevectors": 8, "frequency_cm-1": 139, "speed_km_per_s": 7.9, "lifetime_ps": 15, "percent_of_heat": 0.9}, {"branch": 1, "at": "q = (0, 1/7, 1/17)", "equivalent_wavevectors": 4, "frequency_cm-1": 51, "speed_km_per_s": 5.4, "lifetime_ps": 47, "percent_of_heat": 0.8}, {"branch": 3, "at": "q = (1/17, 1/7, 1/17)", "equivalent_wavevectors": 8, "frequency_cm-1": 98, "speed_km_per_s": 8.4, "lifetime_ps": 10.0, "percent_of_heat": 0.8}, {"branch": 3, "at": "q = (1/17, 2/7, 2/17)", "equivalent_wavevectors": 8, "frequency_cm-1": 163, "speed_km_per_s": 7.6, "lifetime_ps": 15, "percent_of_heat": 0.8}], "heat_capacity_weighted_anharmonic_linewidth_percent_of_frequency": 1.3, "cubic_forces_at_classical_thermal_displacements_percent_of_harmonic": 18, "four_phonon_percent_of_heat_carrying_phonons_scattering": 6, "tunnelling_percent_of_conductivity": 0}, "structure": {"cell": {"a": 2.972, "b": 7.625, "c": 2.945}, "sites": [["Mn", "4c", 0, 0.1441, 0.25], ["B", "4c", 0, 0.4316, 0.25]], "relaxed_in": "r²SCAN", "starting_structure": "a calculated one from the Materials Cloud three-dimensional crystals database, as copied in the data set Massive Atomic Diversity"}, "ground_state": {"method": "r²SCAN", "program": "dft", "energy_above_hull_meV_per_atom": 11, "magnetic_order": "ferromagnetic"}, "notes_on_the_results": {"notes": ["Its phonons live so long that scattering by electrons, which is left out, may well dominate. So the conductivity may be several times too high, and fall too fast with temperature.", "The conductivity would be 7% higher without four-phonon scattering, and 3% lower in the relaxation-time approximation.", "Our own correction for the longest sound waves, which phono3py's mesh samples poorly, gives 5% of the conductivity.", "A separate calculation of its harmonic spectrum, by frozen waves, found no imaginary mode at its own wavevectors.", "The remaining notes are on the crystal's structure and ground state.", "The crystal lies 11 meV per atom above another structure of this formula, a measured one (COD 4003013) in space group Pnma."]}, "run_times": {"this_property": ["Drawing of randomly displaced supercells: 1 s on 4 vCPUs (AMD EPYC).", "r²SCAN single point, 132 runs (spin-polarised): from 9 s (16 atoms, 120 k-points) to 80 s (32 atoms, 180 k-points) on 16 vCPUs (AMD EPYC), summing to 48 min.", "phono3py and FourPhonon, phonon Boltzmann transport with three-phonon scattering and randomly sampled four-phonon processes, after a fit of force constants to given forces (4 atoms, 4,046 three-phonon q-points): 6.0 min on 16 vCPUs (AMD EPYC).", "Together these used 14 vCPU-hours."]}}